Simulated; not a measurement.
{"title": "Diffusion of Zn through HfN, by N vacancies", "series": ["Guests in HfN, on the N site", "Zn in conducting nitrides, on a non-metal's site"], "method": "Plane-wave PAW DFT in our DFT code, in a neutral periodic cell of the ideal crystal, of fixed size, at 0 K, with no zero-point energy or spin–orbit coupling. The learned potential PET-OMat-S 1.0 proposed starting structures, and gives none of the values. r²SCAN relaxed them with quicker settings: a 2×2×2 k-mesh, a smearing of 0.2 eV, coarser grids, larger cores for a host's late metals, and plane waves that fade out around 390 eV. r²SCAN's energies are single points at those structures, on a 6×6×6 mesh (interpolated from a coarser one) with that cutoff at 510 eV and a search for lower electronic and magnetic states, and are extrapolated from a smearing of 0.1 eV to none. PBEsol, RPBE and optB86b-vdW gave single points on the coarse mesh, with spin only where r²SCAN has moments and with those structures stretched to each one's own lattice, and take r²SCAN's correction for the mesh.", "search": "The potential found 5 forms and tried 58 paths between them. r²SCAN then made 6 relaxations, screened the saddles that could matter by single points, and made 2 climbing-image elastic bands, from bent starts. No saddle's vibrations were calculated. The search allows one vacancy, within 5.8 Å of the guest, and at most one host atom on a wrong site, so it leaves out clusters of vacancies. This is diffusion through the perfect lattice, while in a real film grain boundaries are often much faster.", "definitions": "The migration barrier is the highest saddle of the lowest path found on which the guest can travel without end, over the defect's lowest form. The pair has to travel as a whole, so the vacancy must also get round the guest, or leave it and come back. A binding energy is positive where the two attract. The activation energies are the highest saddle over the lone guest on its site, with and without the cost of making the vacancy, and hold at low temperature while few guests are paired. But where a vacancy costs less than the binding energy, most guests on these sites are paired in equilibrium, so the one with equilibrium vacancies counts from the pair, and equals the migration barrier. Clusters aren't allowed for. A guest that prefers another sort of site has to pay that difference too. A removed host atom goes to a reservoir at either of two limits. Each is where the host meets that pure element (hexagonal close-packed Hf; N₂ gas) or, if that comes first, where the other element's vacancies cost nothing. Each method has its own limits, which are named as in r²SCAN. These are outer bounds, which ignore antisites, the host's other compounds and any that the guest would form. A relaxation volume is by how much the defect would swell a free crystal, and directions are on the conventional cell's three axes.", "known_errors": "Against measurements, the main method's activation energies with equilibrium vacancies, taken at a pure element's chemical potential or midway between the two and not at these records' narrower limits, were 51% off on average (2.25 eV, and at worst 101% too high, for Mo in MoSi₂) for 10 cases in TiC, ZrC, NbC, NiAl, MoSi₂, TiSi₂, CoSi₂ and TiN, and 9 were too high. That misses our mark for the values. The other functionals erred alike. The cell's size and the search's limits explain a part. The rest, which wasn't tested, is probably that real samples are off stoichiometry, and diffuse by clusters of defects or along boundaries. So diffusion in a real film may be many decades faster. The barrier wasn't checked apart from the other terms. In tests, a final mesh 1.6 times as dense moved 9 barriers by 0.01 eV on average (0.4% of their size, and 0.03 eV at most), and 21 vacancies' formation energies by 0.03 eV on average (1.4% of their size, and 0.13 eV at most). Cells of twice the size moved 14 barriers by 0.09 eV on average (3.0% of their size, and 0.39 eV at most), and 12 vacancies' formation energies by 0.07 eV on average (2.3% of their size, and 0.29 eV at most). VASP in our DFT code's place moved 7 barriers by 0.01 eV on average (0.3% of their size, and 0.02 eV at most), and 4 vacancies' formation energies by 0.01 eV on average (0.3% of their size, and 0.02 eV at most). The search can miss a lower path or form. Of 53 routes that a test searched again, twice as hard and with other potentials, 4 ended with a saddle or a resting form over 0.1 eV lower, and 2 with one that much higher, by up to 23% of the barrier. Binding energies are less sure in proportion. The denser mesh moved 7 of them by 0.03 eV on average (9% of their size, and 0.06 eV at most), and the larger cells moved 10 by 0.04 eV (10%, and 0.14 eV at most).", "host": {"name": "HfN", "structure": "rock salt", "space_group": "Fm-3m (225)", "r²SCAN lattice constants, Å": [4.526, 4.526, 4.526], "r²SCAN bulk modulus, GPa": 282, "supercell": "128 sites, at least 12.8 Å from their images", "formation energy, eV per atom": {"r²SCAN": -1.88, "PBEsol": -1.88, "RPBE": -1.46, "optB86b-vdW": -1.88}, "r²SCAN mean Bader charges, e": {"Hf": 2.02, "N": -2.02}, "r²SCAN chemical potentials, in eV from the pure elements'": {"Hf-rich (where N vacancies cost nothing)": {"Hf": -0.43, "N": -3.33}, "N-rich (where Hf vacancies cost nothing)": {"Hf": -1.31, "N": -2.44}}}, "values": {"migration barrier, eV": {"r²SCAN": 3.46, "PBEsol": 3.51, "RPBE": 3.25, "optB86b-vdW": 3.44}, "vacancy's formation energy, eV": {"against pure N": {"r²SCAN": 3.33, "PBEsol": 3.4, "RPBE": 2.54, "optB86b-vdW": 3.44}, "Hf-rich (where N vacancies cost nothing)": {"r²SCAN": 0.0, "PBEsol": 0.0, "RPBE": 0.0, "optB86b-vdW": 0.0}, "N-rich (where Hf vacancies cost nothing)": {"r²SCAN": 0.89, "PBEsol": 1.9, "RPBE": 0.77, "optB86b-vdW": 1.66}}, "activation energy with equilibrium vacancies, eV": {"Hf-rich (where N vacancies cost nothing)": {"r²SCAN": 3.46, "PBEsol": 3.51, "RPBE": 3.25, "optB86b-vdW": 3.44}, "N-rich (where Hf vacancies cost nothing)": {"r²SCAN": 4.13, "PBEsol": 5.17, "RPBE": 3.81, "optB86b-vdW": 4.86}}, "binding energy of the lowest pair, eV": {"r²SCAN": 0.21, "PBEsol": 0.24, "RPBE": 0.21, "optB86b-vdW": 0.24}, "activation energy at a fixed concentration of vacancies, eV": {"r²SCAN": 3.25, "PBEsol": 3.27, "RPBE": 3.04, "optB86b-vdW": 3.2}, "r²SCAN binding energy of a pair 5.54 Å apart, partly with the quicker settings, eV": 0.02, "the path's highest hop that moves the guest": {"in which": "the guest moves 3.05 Å", "its top over the lowest pair, eV": {"r²SCAN": 3.46, "PBEsol": 3.51, "RPBE": 3.25, "optB86b-vdW": 3.44}}, "directions": "That barrier is for travel in all three dimensions.", "agreement": "r²SCAN, PBEsol, RPBE and optB86b-vdW put the migration barrier from 3.25 to 3.51 eV, a spread of 8% of r²SCAN's value."}, "rates": {"about": "Each is log₁₀ of a rate in s⁻¹, as ν exp(−E/kT) with that functional's energy. ν is 5.2 THz, the frequency in a sine-shaped well of the limiting hop's r²SCAN height, length and mass. That leaves out the entropy and the number of equivalent hops, which can add two or more decades, and an error of 0.1 eV is 0.75 decades at 400 °C.", "one pair's passages over the highest saddle": {"100 °C": {"r²SCAN": -34.0, "PBEsol": -34.7, "RPBE": -31.2, "optB86b-vdW": -33.8}, "400 °C": {"r²SCAN": -13.2, "PBEsol": -13.6, "RPBE": -11.6, "optB86b-vdW": -13.1}, "800 °C": {"r²SCAN": -3.5, "PBEsol": -3.8, "RPBE": -2.6, "optB86b-vdW": -3.5}}}, "the lowest form, in r²SCAN": {"form": "The guest is on a site of N, 0.02 Å from its centre. Empty site: N (4.5 Å from the guest).", "guest's nearest atoms' distances, Å": {"Hf": [2.4, 2.4, 2.4, 2.4, 2.4, 2.41]}, "guest's Bader charge, e": -1.74, "guest's Bader volume, Å³": 17.1, "guest's moment, μB": 0.0, "relaxation volume, Å³": 12.1, "atoms around the guest (x y z from it, Å)": "Hf 2.40 0.00 0.00; Hf -0.02 -2.40 0.00; Hf -0.02 0.00 -2.40; Hf -0.02 2.40 0.00; Hf -0.02 0.00 2.40; Hf -2.41 0.00 0.00; N 2.26 -2.30 0.00; N 2.26 0.00 -2.31; N 2.26 0.00 2.31; N 2.26 2.31 0.00; N -0.01 -2.29 -2.29; N -0.02 2.30 -2.30; N -0.02 -2.30 2.30; N -0.02 2.30 2.30; N -2.32 2.30 0.00; N -2.32 0.00 2.31; N -2.32 -2.30 0.00; N -2.32 0.00 -2.30"}, "the highest saddle, in r²SCAN": {"on a hop in which": "the guest moves 3.05 Å", "guest's nearest atoms' distances, Å": {"Hf": [2.21, 2.21, 2.68, 2.68, 2.68, 2.68]}, "guest's Bader charge, e": -1.23, "guest's Bader volume, Å³": 16.7, "guest's moment, μB": 0.0, "relaxation volume, Å³": 16.2, "atoms around the guest (x y z from it, Å)": "Hf 0.00 1.56 -1.56; Hf 0.00 -1.56 1.56; Hf -2.17 -1.11 -1.11; Hf 2.17 1.11 1.11; Hf -2.18 1.10 1.10; Hf 2.18 -1.10 -1.10; N -2.31 1.23 -1.22; N -2.31 -1.23 1.23; N 2.31 1.22 -1.23; N 2.31 -1.23 1.23"}, "path": {"about": "Energies here are r²SCAN's with the quicker settings, over form A, which is the lowest with the final ones. These hops can be repeated without end, and each round advances the guest by 1.6 Å along [1 0 1] on average.", "forms": {"A": {"energy, eV": 0.0, "form": "The guest is on a site of N, 0.02 Å from its centre. Empty site: N (4.5 Å from the guest)."}, "B": {"energy, eV": 0.14, "form": "The guest is on a site of N, 0.07 Å from its centre. Empty site: N (3.1 Å from the guest)."}, "C": {"energy, eV": 2.61, "form": "The guest is on a site of N, 0.03 Å from its centre. Empty or shared sites: N (3.2 Å from the guest), N (3.2 Å from the guest). An atom of N lies off the sites, 1.91 Å from the guest."}}, "hops": [{"from": "B", "to": "C", "in which": "an atom of N moves 1.98 Å", "top, eV": 3.18}, {"from": "C", "to": "B", "in which": "an atom of N moves 1.98 Å", "top, eV": 3.18}, {"from": "B", "to": "B", "in which": "the guest moves 3.05 Å", "top, eV": 3.5}]}, "run_times": ["r²SCAN relaxation of the perfect supercell, in our DFT code (128 atoms): 129 s on 16 vCPUs (AMD EPYC).", "r²SCAN single points at the full cutoff, on the fine mesh with a search for lower electronic states, and on the coarse mesh, in our DFT code, 5 runs (127 to 128 atoms): 49 to 58 s each on one H100.", "single points in PBEsol, RPBE, optB86b-vdW, in our DFT code, 4 runs (127 to 128 atoms): 206 to 1,497 s each on 8 vCPUs (AMD EPYC, Intel Xeon).", "relaxations of a reference crystal or molecule in each functional, in our DFT code, 8 runs (2 atoms): 7 to 22 s each on 8 vCPUs (AMD EPYC).", "a search for forms and paths with the learned potential PET-OMat-S 1.0, which only proposes structures (127 atoms): 762 s on 8 vCPUs (AMD EPYC).", "a stretch of the search for the lowest path, which is many r²SCAN relaxations and elastic bands, in our DFT code (127 atoms): 1,596 s on 16 vCPUs (AMD EPYC).", "a search for single sites' forms with the learned potential PET-OMat-S 1.0, which only proposes structures, 2 runs (127 to 128 atoms): 51 to 258 s each on 4 vCPUs (Intel Xeon).", "r²SCAN relaxations of one site, in our DFT code, 2 runs (127 to 128 atoms): 124 to 656 s each on 8 vCPUs (AMD EPYC, Intel Xeon)."]}